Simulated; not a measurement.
{"formula": "La2Cu4AlSi3", "space_group": "P-4m2", "property": "orbital make-up of the electronic states", "method": {"name": "r²SCAN, with Löwdin's projections of the states", "program": "our DFT code", "known_error": "In our tests on 61 crystals, our DFT code and VASP agreed within 0.05 eV on a centre and 1 point on a share nine times in ten, but another choice of orbitals often changes a share by 10 to 60% of itself, and typically moves a centre by 0.1 eV, or by 0.3 for an early metal's d and 0.7 for a metal's p."}, "notes": ["Our DFT code projects the states on free atoms' orbitals, made orthogonal by Löwdin's method, and our own script averages over energy, so counts and shares are approximate.", "A shell's centre is the mean energy of the middle 80% of its filled states, over all its element's atoms, and its marks are the means around their 10% and 90% points. Its count includes its share of the bonds, so a formally empty shell has one too.", "Energies are from the Fermi level, and states are counted down to −12 eV, or −17 for La 5d, Al 3p and Si 3p. A shell may have gaps between its marks, so its centre is a mean and needn't be a level. Weight in a distant band can pull a mark far out, and the centre too.", "Densities of states are of both spins, and are converged to about 5%, except beside narrow peaks and in dips. Those at the Fermi level are averaged over about 0.1 eV, so beside a steep edge they take in its tail.", "The rest of the states lies in shells that aren't named, such as most elements' outer s, or in no orbital, as between the atoms. Most metals' empty p shells aren't projected on, so their neighbours' counts and shares take in part of that weight.", "The d shell of La is wide enough to take in part of the neighbours' states, so its weight in the filled states and at the Fermi level can be too high.", "The f shell of La is empty in the free atom, so its count is mixed in from other states, and its weight in the filled states and at the Fermi level depends much on the projection."], "values": {"filled_shells": {"La 5d": {"electrons_per_atom": 2.4, "centre_eV": -2.61, "lower_mark_eV": -7.4, "upper_mark_eV": -0.4}, "La 4f": {"electrons_per_atom": 0.2, "centre_eV": -1.99, "lower_mark_eV": -5.2, "upper_mark_eV": -0.2}, "Cu 3d": {"electrons_per_atom": 9.7, "centre_eV": -3.6, "lower_mark_eV": -4.4, "upper_mark_eV": -2.5}, "Al 3p": {"electrons_per_atom": 2.3, "centre_eV": -3.43, "lower_mark_eV": -9.6, "upper_mark_eV": -0.6}, "Si 3p": {"electrons_per_atom": 3.2, "centre_eV": -2.99, "lower_mark_eV": -6.2, "upper_mark_eV": -0.7}}, "states_at_the_fermi_level_per_eV_per_atom": 0.35, "mean_states_per_eV_per_atom_in_ranges_from_the_fermi_level": {"−1.5 to 0 eV": 0.53, "−0.3 to 0 eV": 0.37, "0 to 0.3 eV": 0.36, "0 to 1.5 eV": 0.26}, "shares_at_the_fermi_level_percent": {"La 5d": 31, "Si 3p": 30, "Cu 3d": 14, "Al 3p": 9, "La 4f": 4, "the rest": 11}, "states_at_the_fermi_level_per_eV_per_atom_of_its_element": {"La 5d": 0.54, "La 4f": 0.075, "Cu 3d": 0.12, "Al 3p": 0.3, "Si 3p": 0.35}}, "structure": {"cell": {"a": 4.136, "c": 10.12}, "sites": [["La", "2g", 0, 0.5, 0.2417], ["Cu", "1a", 0, 0, 0], ["Cu", "1b", 0.5, 0.5, 0], ["Cu", "2g", 0, 0.5, 0.6333], ["Al", "1c", 0.5, 0.5, 0.5], ["Si", "1d", 0, 0, 0.5], ["Si", "2g", 0, 0.5, 0.874]], "relaxed_in": "r²SCAN", "starting_structure": "a calculated one from the Alexandria database"}, "ground_state": {"method": "r²SCAN", "program": "our DFT code", "energy_above_hull_meV_per_atom": 23, "magnetic_order": "none"}, "notes_on_the_results": {"notes": ["Within 1.5 eV of the Fermi level the density of states, per eV and atom and averaged over about 0.1 eV, is highest (0.69) at −1.30 eV. Within 1.5 eV of the Fermi level it is lowest (0.10) at +1.15 eV."]}, "run_times": {"this_property": ["Our DFT code, r²SCAN single point with density of states (10 atoms, 324 k-points, 1,792-point k-mesh for the density of states): 29 s on 16 vCPUs (AMD EPYC)."]}}